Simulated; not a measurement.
{"formula": "Li8OsO6", "space_group": "P-1", "property": "effective masses", "method": {"name": "r²SCAN without spin–orbit coupling or phonons, as the bare bands' conductivity masses, averaged over each edge's carriers at 300 K", "program": "The DFT code and BoltzTraP2 26.3.1"}, "notes": ["A carrier's mass is the harmonic mean over directions.", "The distance to the next band is the least at one k-point, among the states within 0.1 eV of the edge.", "Spin–orbit coupling on its heavy atoms can change the masses markedly.", "The moments are held in their order, which a real crystal may have lost at 300 K. Another order, even of nearly the same energy, can halve or double a heavy mass.", "Values are capped at 50 mₑ. A heavier mass is only rough, and the interpolation's noise can make it far too light.", "The remaining notes are on the crystal's structure and ground state.", "With spin–orbit coupling a gap in r²SCAN is usually too narrow, so it needn't be nearer the real one than the gap without.", "The magnetic orders were compared without spin–orbit coupling, which is strong on Os, and can change which is lowest.", "r²SCAN can choose the wrong magnetic order, or give one to a crystal that really has none."], "caution": "Some of these results are doubtful; see the notes after them.", "structure": {"cell": {"a": 5.312, "b": 5.409, "c": 5.852, "alpha": 90.88, "beta": 116.39, "gamma": 119.15}, "sites": [["Li", "2i", 0.1315, 0.2351, 0.6442], ["Li", "2i", 0.2568, 0.4912, 0.3605], ["Li", "2i", 0.304, 0.6375, 0.9772], ["Li", "2i", 0.4191, 0.8994, 0.6531], ["Os", "1a", 0, 0, 0], ["O", "2i", 0.134, 0.9062, 0.7578], ["O", "2i", 0.1524, 0.7623, 0.2411], ["O", "2i", 0.477, 0.3891, 0.2376]], "relaxed_in": "r²SCAN", "starting_structure": "a calculated one from the Open Quantum Materials Database"}, "values": {"electron_mass_mₑ": 18, "electron_masses_by_direction_mₑ": {"at 5° from c": 8.4, "at 6° from b": 26, "at 4° from the normal to the bc plane": "over 50"}, "electron_density_of_states_mass_mₑ": 16, "effective_density_of_conduction_states_at_300_K_per_cm3": 1.6e+21, "distance_to_the_next_conduction_band_of_its_spin_eV": 0.07, "hole_mass_mₑ": 14, "hole_masses_by_direction_mₑ": {"along b": 5.5, "at 16° from the normal to the bc plane": "over 50", "at 16° from c": "over 50"}, "hole_density_of_states_mass_mₑ": 13, "effective_density_of_valence_states_at_300_K_per_cm3": 1.2e+21, "distance_to_the_next_valence_band_of_its_spin_eV": 0.49}, "ground_state": {"method": "r²SCAN", "program": "dft", "energy_above_hull_meV_per_atom": 46, "magnetic_order": "antiferromagnetic"}, "notes_on_the_results": {"notes": ["Electrons: 8.36 mₑ at 5° from c, 26.5 at 6° from b and 74 at 4° from the normal to the bc plane, with a harmonic mean of 17.6. Their density-of-states mass, with all bands and valleys, is 15.9 mₑ. At the edge's own wavevector, the next band of its spin lies 0.16 eV higher. Among the states within 0.1 eV of the edge, that vertical distance falls to about 0.07 eV.", "Holes: 5.50 mₑ along b, 65 at 16° from the normal to the bc plane and 82 at 16° from c, with a harmonic mean of 14.3. Their density-of-states mass, with all bands and valleys, is 12.9 mₑ. At the edge's own wavevector, the next band of its spin lies 0.52 eV lower. Among the states within 0.1 eV of the edge, that vertical distance falls to about 0.49 eV.", "The gap of these bands, 0.67 eV, is well under HSE06's, 1.99, so their edges may be other states than the real ones, or have other shapes.", "The magnetic cell is twice as large as the crystal's primitive cell. That folds the bands, so the next band can be the same one, brought from another wavevector.", "The remaining notes are on the crystal's structure and ground state.", "The crystal's relaxation began in space group R-3 with 15 atoms in the primitive cell, and didn't keep that symmetry.", "Without a U, the gap in r²SCAN of a compound with moments on an open d shell can be several times too narrow.", "By the formula's charges, its Os has four 5d electrons, and in an octahedron spin–orbit coupling usually leaves such an ion with no moment (J = 0). So the real crystal may well have no moments on Os, and no order of them. In our tests K₂OsBr₆ and Ba₂YIrO₆ kept their moments even with the coupling, though both are really non-magnetic (Warzanowski et al., doi:10.1103/PhysRevB.108.125120, 2023; and Hammerath et al., arXiv:1707.06027, 2017)."], "on_the_method": {"known_error": "We have no test on magnets or on bands as narrow as its electrons' and holes', whose masses depend strongly on the functional, and whose real carriers often hop as small polarons."}}, "run_times": {"this_property": ["r²SCAN single point with band energies, 4 runs (30 atoms, 160 k-points, spin-polarised): from 26 s to 71 s (both of those: bands at 320 k-points) on 16 vCPUs, summing to 3.0 min.", "BoltzTraP2, band interpolation and Boltzmann transport (30 atoms, 6 bands, 374 irreducible k-points): 4 s on 4 vCPUs (Intel Xeon).", "Together these used 49 vCPU-minutes."]}}